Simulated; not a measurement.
{"material": "amorphous La₃₆Hf₃₅Ta₂₉ oxide", "family": "amorphous high-κ oxides", "design": {"base": "Ta", "second": "Hf", "second_percent": 35, "third": "La", "third_percent": 36, "fourth": null, "fourth_percent": 0, "nitrogen": 0}, "nominal_atomic_percent": {"Hf": 11.8, "La": 12.14, "O": 66.27, "Ta": 9.78}, "method": "One cell of this glass, which learned potentials quenched from the melt and DFT then relaxed. One cell's values scatter about the glass's. Springs kept the hot anions from pairing. So fast a quench leaves more disorder than a real glass has, and the composition may really crystallise or unmix. VASP then calculated the cells in r²SCAN+rVV10 at one k-point, without spin. A cell counts as relaxed if no force is over 0.15 eV/Å. A learned potential proposes how the ions follow a strain or a field, and directions in which it slides are pinned. That can leave one cell's modulus a fifth too high. The moduli are Voigt's averages, an upper bound. Neighbours are counted within 1.32 times the cation's usual distance to its three nearest anions, and their means are over the cations. The mean bond length averages each kind of bond's median. The formation energy is from the elements' crystals and molecules, whose runs had their own cutoff and k-meshes, with no correction. The electrons' responses are plain r²SCAN's. The spectrum is of independent electrons on a finer mesh, with the empty bands raised by HSE06's shift. Tauc's line is fitted where α is 30,000 to 200,000 per cm, and no gap is given where it ends well below the cells' lowest transitions. The index is at 633 nm, from ε∞ in a finite field, with that spectrum's dispersion.", "check_against_measurements": {"summary": "Against measurements on dense films and bulk glasses of oxides and oxynitrides, this method's mean error, and its root-mean-square error in a change, were: density 1% low and 5% (45 cases); Young's modulus 18% low and 21% (29 cases); index 1% high and 3% (34 cases); dielectric constant κ 3% low and 37% (76 cases); Tauc gap 13% low and 23% (31 cases, and 1 with no value). Over amorphous materials of all sorts, they were 1% high and 2% for 50 bond lengths, and 1% high and 13% for 53 coordination numbers. No formation energy or thermal conductivity was compared.", "properties": {"density": {"bar": "met", "least_change_taken_as_resolved": "12%"}, "Young's modulus": {"bar": "missed, with an error in a change of 21% (23% among films), against a bar of 11% and 64% for predicting no change", "least_change_taken_as_resolved": "26%"}, "refractive index": {"bar": "missed, with an error in a change of 4.1% among films, against a bar of 3.5% and 19% for predicting no change", "least_change_taken_as_resolved": "7%"}, "dielectric constant κ": {"bar": "missed, with an error in a change of 37% (45% among films), against a bar of 15% and 90% for predicting no change", "least_change_taken_as_resolved": "57%"}, "Tauc gap": {"bar": "missed, with an error in a change of 23%, against a bar of 9% and 39% for predicting no change", "least_change_taken_as_resolved": "26%"}, "mean bond length": {"bar": "missed, with an error in a change of 2.7% among films, against a bar of 2% and 22% for predicting no change", "least_change_taken_as_resolved": "4%"}, "mean coordination number": {"bar": "missed, with an error in a change of 13% (15% among films), against a bar of 10% and 69% for predicting no change", "least_change_taken_as_resolved": "17%"}}}, "known_limit": "In the comparison with measurements, five of nine films with much La or Zr had a calculated κ of 1.6 to 1.8 times the measured one, though two of LaLuO₃ had a third too little. So a rise in κ that comes from adding either may not be real.", "atoms_in_the_cell": {"Hf": 12, "La": 12, "O": 67, "Ta": 10}, "density_g_per_cm3": 7.723, "youngs_modulus_gpa": 98.972, "mean_coordination": 6.353, "mean_bond_length_angstrom": 2.218, "formation_energy_ev_per_atom": -3.544, "static_dielectric_constant": 19.853, "refractive_index": 2.061, "tauc_gap_ev": 5.116, "bulk_modulus_gpa": 99.487, "shear_modulus_gpa": 37.09, "electronic_dielectric_constant": 4.114, "hse06_gap_between_levels_at_gamma_ev": 4.938, "failures": [], "structure_from_the_learned_potential": {"cubic_cell_side_angstrom": 11.34, "positions_angstrom": {"Hf": [[6.17, 7.429, 0.791], [6.697, 8.784, 3.526], [2.816, 7.282, 8.406], [2.687, 8.261, 11.29], [4.633, 2.675, 3.276], [5.62, 6.717, 6.57], [9.56, 0.995, 6.226], [6.762, 4.209, 1.359], [0.956, 8.312, 2.458], [9.727, 6.165, 2.309], [11.239, 3.982, 5.064], [5.222, 1.46, 10.926]], "La": [[5.454, 2.04, 6.849], [11.336, 9.77, 7.668], [6.76, 10.134, 7.201], [7.708, 3.711, 4.56], [3.52, 9.49, 5.467], [7.627, 0.708, 2.153], [3.702, 5.975, 3.13], [9.195, 0.883, 10.051], [9.037, 6.836, 6.173], [1.247, 2.201, 8.797], [0.673, 3.043, 1.172], [11.059, 5.952, 9.981]], "O": [[7.279, 7.764, 7.558], [7.171, 1.115, 11.15], [8.64, 8.119, 4.082], [1.108, 3.305, 6.589], [11.175, 9.894, 3.272], [7.254, 4.053, 10.758], [4.46, 3.357, 10.423], [10.661, 5.139, 0.923], [4.456, 11.067, 6.921], [0.495, 0.771, 1.855], [0.523, 2.482, 3.844], [4.997, 10.289, 3.504], [10.448, 0.969, 7.978], [4.09, 5.73, 5.725], [0.078, 6.795, 3.563], [7.073, 3.338, 8.004], [5.39, 0.555, 9.042], [11.016, 2.278, 10.544], [9.35, 10.862, 0.839], [3.08, 0.983, 10.084], [1.707, 5.158, 4.784], [3.51, 3.086, 7.698], [7.014, 6.946, 10.281], [4.606, 8.39, 0.235], [9.723, 0.571, 3.974], [7.792, 5.985, 1.745], [9.673, 2.945, 5.803], [8.786, 5.638, 8.731], [2.728, 9.416, 1.846], [7.143, 8.981, 1.58], [9.073, 10.095, 6.325], [1.684, 4.251, 10.531], [3.266, 1.437, 2.476], [7.609, 0.924, 6.683], [7.862, 9.754, 9.29], [2.271, 7.866, 4.131], [10.341, 8.012, 1.712], [2.964, 4.144, 1.594], [7.797, 10.458, 3.962], [9.694, 4.926, 3.967], [11.251, 11.121, 5.597], [9.912, 7.885, 8.162], [10.863, 8.38, 5.494], [3.396, 6.451, 10.223], [11.091, 5.763, 6.261], [2.061, 6.934, 1.349], [5.603, 2.458, 1.427], [3.158, 9.373, 9.482], [1.746, 8.158, 6.768], [4.725, 11.262, 0.794], [1.948, 0.032, 7.864], [5.849, 8.501, 5.402], [8.1, 3.053, 2.334], [9.584, 7.768, 10.719], [10.571, 10.244, 9.88], [6.088, 1.837, 4.277], [2.2, 5.577, 7.671], [2.241, 11.006, 3.977], [1.212, 7.64, 9.654], [0.817, 9.269, 0.506], [3.76, 3.153, 5.048], [5.111, 5.522, 0.77], [7.102, 5.642, 5.695], [4.346, 8.121, 7.435], [5.575, 5.637, 8.29], [5.446, 7.366, 2.8], [5.665, 4.419, 3.199]], "Ta": [[0.909, 7.019, 5.356], [8.282, 7.954, 9.23], [9.616, 9.854, 4.487], [10.309, 9.394, 0.202], [3.479, 4.722, 11.168], [0.507, 0.52, 3.659], [3.7, 10.94, 2.327], [2.83, 4.247, 6.381], [3.555, 11.061, 8.78], [7.103, 4.836, 9.07]]}}, "structure_relaxed_by_dft": {"cubic_cell_side_angstrom": 11.288, "positions_angstrom": {"Hf": [[6.135, 7.415, 0.765], [6.696, 8.73, 3.495], [2.833, 7.27, 8.373], [2.67, 8.241, 11.233], [4.569, 2.675, 3.215], [5.603, 6.688, 6.542], [9.516, 0.971, 6.204], [6.747, 4.201, 1.363], [0.97, 8.254, 2.448], [9.667, 6.158, 2.35], [11.169, 3.958, 5.054], [5.187, 1.472, 10.849]], "La": [[5.41, 2.017, 6.774], [0.015, 9.713, 7.661], [6.72, 10.067, 7.176], [7.655, 3.644, 4.552], [3.524, 9.435, 5.427], [7.501, 0.669, 2.117], [3.688, 5.943, 3.141], [9.14, 0.896, 9.997], [9.001, 6.772, 6.132], [1.229, 2.193, 8.761], [0.669, 3.028, 1.184], [11.019, 5.909, 9.984]], "O": [[7.25, 7.71, 7.507], [7.125, 1.101, 11.08], [8.629, 8.041, 4.032], [1.091, 3.286, 6.574], [11.139, 9.843, 3.253], [7.207, 3.99, 10.702], [4.439, 3.377, 10.358], [10.611, 5.106, 0.979], [4.432, 11.04, 6.857], [0.501, 0.753, 1.837], [0.528, 2.475, 3.827], [5.021, 10.257, 3.462], [10.423, 0.961, 7.945], [4.047, 5.744, 5.69], [0.074, 6.76, 3.576], [7.005, 3.335, 7.942], [5.376, 0.537, 8.979], [10.938, 2.311, 10.492], [9.289, 10.859, 0.856], [3.079, 0.993, 10.043], [1.689, 5.122, 4.755], [3.49, 3.071, 7.665], [6.97, 6.859, 10.215], [4.602, 8.4, 0.176], [9.696, 0.575, 3.99], [7.75, 5.979, 1.723], [9.619, 2.926, 5.803], [8.739, 5.595, 8.689], [2.744, 9.331, 1.848], [7.142, 8.96, 1.549], [9.039, 10.042, 6.319], [1.669, 4.243, 10.496], [3.211, 1.428, 2.427], [7.569, 0.927, 6.657], [7.814, 9.699, 9.247], [2.277, 7.819, 4.114], [10.315, 7.966, 1.702], [2.98, 4.096, 1.63], [7.783, 10.394, 3.962], [9.616, 4.92, 4.002], [11.224, 11.043, 5.572], [9.878, 7.827, 8.134], [10.825, 8.334, 5.487], [3.386, 6.433, 10.182], [11.045, 5.72, 6.264], [2.055, 6.872, 1.329], [5.568, 2.451, 1.394], [3.117, 9.332, 9.422], [1.77, 8.151, 6.744], [4.724, 11.217, 0.78], [1.939, 0.058, 7.806], [5.834, 8.457, 5.362], [8.071, 3.023, 2.317], [9.515, 7.757, 10.698], [10.523, 10.198, 9.856], [6.02, 1.809, 4.218], [2.165, 5.591, 7.607], [2.256, 10.945, 3.953], [1.205, 7.619, 9.607], [0.827, 9.246, 0.517], [3.735, 3.169, 5.002], [5.089, 5.514, 0.771], [7.053, 5.592, 5.663], [4.367, 8.132, 7.417], [5.495, 5.622, 8.255], [5.413, 7.353, 2.762], [5.654, 4.397, 3.184]], "Ta": [[0.93, 6.974, 5.366], [8.254, 7.899, 9.192], [9.601, 9.795, 4.481], [10.252, 9.375, 0.243], [3.463, 4.724, 11.14], [0.519, 0.518, 3.651], [3.687, 10.88, 2.306], [2.809, 4.237, 6.352], [3.54, 11.02, 8.722], [7.04, 4.82, 9.038]]}}, "run_times": ["melt and quench on the learned potential PET-MAD-S 1.6 (with VASP's single points, to correct its pressure), 6 runs (98 to 101 atoms): 7,842 to 12,665 s each on 4 vCPUs (AMD EPYC).", "r²SCAN+rVV10 relaxation in VASP, 6 runs (98 to 101 atoms): 483 to 2,988 s each on 16 vCPUs (AMD EPYC, Intel Xeon).", "r²SCAN response to a field in VASP, 4 runs (100 to 101 atoms): 2,156 to 4,226 s each on 16 vCPUs (AMD EPYC, Intel Xeon).", "r²SCAN+rVV10 force constants in VASP, 4 runs (100 to 101 atoms): 854 to 1,765 s each on 16 vCPUs (AMD EPYC, Intel Xeon).", "r²SCAN+rVV10 elastic constants in VASP, 6 runs (98 to 101 atoms): 1,495 to 2,175 s each on 16 vCPUs (AMD EPYC, Intel Xeon).", "HSE06 levels in VASP, 4 runs (100 to 101 atoms): 457 to 743 s each on 16 vCPUs (AMD EPYC).", "r²SCAN optical spectrum in VASP, 4 runs (100 to 101 atoms): 823 to 1,251 s each on 16 vCPUs (AMD EPYC, Intel Xeon).", "r²SCAN response to a field in VASP (again, by damped steps, as the Born charges had missed their sum rule) (100 atoms): 4,580 s on 16 vCPUs (AMD EPYC)."]}